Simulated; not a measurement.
{"formula": "CsSmCdSe3", "space_group": "Cmcm", "property": "relaxed structure and ground state", "method": {"name": "r²SCAN", "program": "VASP 6.6.1", "in_general": "The crystal is relaxed with density functional theory in VASP, a plane-wave PAW code, using r²SCAN, a meta-GGA functional, with spin. DFT starts from a learned potential's guess (PET-MAD or PET-OMat) where that lies near the starting structure, and from the starting structure too where the guess goes far. A few collinear magnetic orders are tried wherever a moment survives, and the relaxation keeps the starting symmetry unless such an order lowers it. All this is at 0 K, for perfectly ordered crystals, without zero-point energy, spin–orbit coupling, a Hubbard U or long-range dispersion forces. VASP gives the energies, forces and stresses, and our own optimiser moves the atoms and the cell, with the stress corrected for the finite cutoff.", "caveats": ["Holding 4f in the core leaves false steps in formation energy. Beyond La's own error against measurement, our sesquioxides in plain r²SCAN are bound too weakly by 0.4 eV for each Pr, 0.2 for Nd and 0.1 for Sm, Gd or Lu, and too strongly by 0.1 for Tb to Er and 0.25 for Tm.", "The steps are smaller in halides and alloys. The energy above competing phases mostly cancels these steps. A frozen 4f shell overstates the lanthanides' contraction. In our r²SCAN tests against measured cells, insulators' volumes were typically 2% too large with Pr or Nd and 1 to 2% too small with Dy to Tm, against 0.5% too large with Y, La or Lu.", "Our PAW files hold the 4f electrons of Sm in the core, as those of a trivalent ion, so its 4f moments and levels are left out unless a method treats that shell by name."]}, "notes": ["Sm is calculated as trivalent, with its 4f electrons held in the core, so their moment and levels are left out.", "Holding 4f in the core leaves false steps in formation energy. Beyond La's own error against measurement, our sesquioxides in plain r²SCAN are bound too weakly by 0.4 eV for each Pr, 0.2 for Nd and 0.1 for Sm, Gd or Lu, and too strongly by 0.1 for Tb to Er and 0.25 for Tm. The steps are smaller in halides and alloys. The energy above competing phases mostly cancels these steps. A frozen 4f shell overstates the lanthanides' contraction. In our r²SCAN tests against measured cells, insulators' volumes were typically 2% too large with Pr or Nd and 1 to 2% too small with Dy to Tm, against 0.5% too large with Y, La or Lu."], "structure": {"cell": {"a": 4.34, "b": 16.106, "c": 11.32}, "sites": [["Cs", "4c", 0, 0.2572, 0.25], ["Sm", "4a", 0, 0, 0], ["Cd", "4c", 0, 0.5403, 0.25], ["Se", "4c", 0, 0.9407, 0.25], ["Se", "8f", 0, 0.38, 0.5499]], "relaxed_in": "r²SCAN", "starting_structure": "a measured one from the Crystallography Open Database", "before_relaxation": {"space_group": "Cmcm", "cell": {"a": 4.3, "b": 15.779, "c": 11.201}, "sites": [["Cs", "4c", 0, 0.2575, 0.25], ["Sm", "4a", 0, 0, 0], ["Cd", "4c", 0, 0.5407, 0.25], ["Se", "4c", 0, 0.9397, 0.25], ["Se", "8f", 0, 0.3783, 0.5488]]}}, "values": {"volume_Å3_per_atom": 32.97, "density_g_per_cm3": 5.31, "band_gap_eV": 2.58, "least_direct_gap_eV": 2.58, "magnetic_order_without_4f_moments": "none"}, "measured": ["Measured at 153 K: a = 4.300 Å, b = 15.779 Å and c = 11.201 Å (Mitchell et al., Inorganic Chemistry, 2003; COD 4313791). The relaxed volume is 4.1% larger. In the measured cell, the relaxed fractional coordinates put every atom within 0.03 Å of its measured place."], "notes_on_the_results": {"notes": ["Relaxed CsSmCdSe₃: space group Cmcm, 12 atoms in the primitive cell, 32.97 Å³ per atom, 5.31 g/cm³", "Neighbours: Cs has 8 Se (2 at 3.67, 4 at 3.84 and 2 at 3.93 Å). Sm has 6 Se (4 at 2.96 and 2 at 2.99 Å) [SmSe₆ octahedron, angles 86 to 94°]. Cd has 4 Se (2 at 2.60 and 2 at 2.70 Å) [CdSe₄ tetrahedron, angles 107 to 121°]. Se1 has 2 Cd at 2.70 Å (107° apart), 2 Sm at 2.99 Å and 2 Cs at 3.67 Å. Se2 has 1 Cd at 2.60 Å, 2 Sm at 2.96 Å and 3 Cs (2 at 3.84 and 1 at 3.93 Å). The shortest Sm–Cd distance is 3.62 Å.", "Formation energy: −1.614 eV per atom, from bcc Cs (space group Im-3m), rhombohedral Sm (space group R-3m), hcp Cd (space group P6_3/mmc) and trigonal Se (space group P3_121).", "Magnetism: no moments survive from a start with parallel spins. Sm's 4f moment is left out, since its 4f electrons are held in the core.", "Band gap (r²SCAN): 2.58 eV, direct, at Γ."]}, "run_times": {"this_calculation": ["VASP, r²SCAN single point, 2 runs (12 atoms): 5.1 min (81 k-points) and 5.2 min (20 k-points, spin-polarised, light settings) on 4 vCPUs (AMD EPYC).", "The learned potential PET-OMat, finite-difference Hessian to precondition DFT's relaxation (12 atoms): 8 s on 4 vCPUs (Intel Xeon).", "VASP, r²SCAN relaxation (12 atoms, 20 k-points, 3 steps): 2.5 min on 16 vCPUs (Intel Xeon).", "VASP, r²SCAN single point with band energies (12 atoms, 24 k-points, bands at 53 k-points): 12 min on 4 vCPUs (AMD EPYC).", "Together these used 2.1 vCPU-hours."]}}